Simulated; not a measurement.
{"formula": "CrHf3S6", "space_group": "R-3", "property": "altermagnetism and spin splitting", "method": {"name": "r²SCAN", "program": "dft", "known_error": "Its classing of a given order agreed with a second analysis for all 137 antiferromagnets in our tests, so it is as sure as the calculated order and structure."}, "notes": ["The values leave out spin–orbit coupling.", "The remaining notes are on the crystal's structure and ground state.", "Without a U, r²SCAN can turn an insulating sulfide or selenide with moments into a metal, as r²SCAN did GaV₄S₈ in our tests, though most such metals had no gap in HSE06 either.", "r²SCAN can give a metal moments that are too large, or that the real one lacks, and can choose the wrong order.", "r²SCAN puts the magnetic metals Cr, Fe and Co too low in energy beside many of their compounds, so this crystal's energy above the hull may be too high."], "structure": {"cell": {"a": 6.2, "c": 18.274}, "sites": [["Cr", "3a", 0, 0, 0], ["Hf", "3b", 0, 0, 0.5], ["Hf", "6c", 0, 0, 0.1727], ["S", "18f", 0.0044, 0.3286, 0.0843]], "relaxed_in": "r²SCAN", "starting_structure": "a calculated one from the Alexandria database"}, "values": {"is_altermagnet": false, "largest_spin_moment_within_a_sphere_μB": 3.53}, "ground_state": {"method": "r²SCAN", "program": "dft", "energy_above_hull_meV_per_atom": 6, "magnetic_order": "antiferromagnetic"}, "notes_on_the_results": {"notes": ["In the calculated order, spins are parallel out to 6.20 Å, and opposed in all of the Cr–Cr pairs at 7.07 Å and in all at 9.40 Å. The real crystal's pattern can be another.", "It isn't an altermagnet, since a translation takes one spin's atoms to the other's, which makes the two spins' bands the same at every k-point. None of the orders that were searched is one."]}}